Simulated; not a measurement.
{"formula": "Hf2GeP", "space_group": "P6_3/mmc", "property": "electric field gradients and quadrupole couplings", "method": {"name": "r²SCAN", "program": "dft", "known_error": "In our tests on 74 crystals, 83 quadrupole couplings of various elements lay typically 10% from the measured ones, and within 25% four times in five, though small ones can be far off."}, "notes": ["The gradients are for atoms at rest. Vzz is the tensor's principal value of largest size. A coupling is the size of eQVzz/h, for the isotope's tabulated quadrupole moment Q (Stone, IAEA, INDC(NDS)-0833, 2021).", "Spin–orbit coupling is left out, which can move the gradients at and beside Hf. In our tests it moved some heavy elements' by next to nothing, and Bi's in Bi₂Se₃ by over half."], "caution": "Some of these results are doubtful; see the notes after them.", "structure": {"cell": {"a": 3.736, "c": 12.608}, "sites": [["Hf", "4f", "1/3", "2/3", 0.6161], ["Ge", "2c", "1/3", "2/3", 0.25], ["P", "2a", 0, 0, 0]], "relaxed_in": "r²SCAN", "starting_structure": "a calculated one, made by putting other elements into a structure from the Materials Project or the Crystallography Open Database and relaxing it with the learned potential PET-OMat"}, "values": {"sites": {"Hf": {"Vzz_1e21_V_per_m2": -11.7, "asymmetry": 0.0, "isotope": "177Hf", "quadrupole_coupling_size_MHz": 955, "highest_NQR_line_MHz": 205}, "Ge": {"Vzz_1e21_V_per_m2": -2.16, "asymmetry": 0.0, "Vzz_axis": "along c", "isotope": "73Ge", "quadrupole_coupling_size_MHz": 10.2, "highest_NQR_line_MHz": 1.7}, "P": {"Vzz_1e21_V_per_m2": 0.52, "asymmetry": 0.0}}}, "ground_state": {"method": "r²SCAN", "program": "dft", "energy_above_hull_meV_per_atom": 22, "magnetic_order": "none"}, "notes_on_the_results": {"notes": ["By Löwdin's projections, Ge's p orbital along the axis of Vzz holds 1.12 electrons, and the two across it 1.03 each on average. These counts move charge from anions to cations, so they compare only between sites with like neighbours, and to about 0.03 electron. In our tests an imbalance of under 0.2 electron followed the gradient poorly.", "At Hf and P, a coarser mesh of k-points may change the gradient by up to a quarter, or by 0.04 × 10²¹ V/m² where it is small."]}, "run_times": {"this_property": ["r²SCAN single point with electric field gradients (8 atoms, 3,388 k-points): 14 s on 16 vCPUs (AMD EPYC).", "r²SCAN single point with electric field gradients (8 atoms, 1,445 k-points): 22 s on 4 vCPUs (AMD EPYC).", "r²SCAN single point (8 atoms, 676 k-points): 23 s on 4 vCPUs (AMD EPYC).", "Together these used 6.7 vCPU-minutes."]}}